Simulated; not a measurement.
{"formula": "Cu2CdSnTe2S2", "space_group": "Fmm2", "property": "point defect", "of": {"defect": "Li on Cd's site"}, "method": {"name": "HSE06 supercell at one k-point, with the atoms held where r²SCAN+rVV10 left them after a search in PBEsol, and corrected for its size", "program": "VASP 6.6.1, with our DFT code for the band gap and the permittivities, and pydefect 0.10.1 for the correction", "known_error": "Only two deep acceptors' levels were checked, which were 0.06 and 0.13 eV deeper than measured; those tests had no host whose gap r²SCAN closes."}, "notes": ["Charges from +1 to −1 were calculated, in a supercell of 48 atoms whose images lie 11.0 Å apart. There, at one mean-value k-point, away from Γ, VASP relaxed eight defect structures with PBEsol, and then, with r²SCAN+rVV10, the best at each charge that the defect held. A relaxation stops, often at its first step in the second functional, once it is predicted to gain under 4 meV more in the first or 8 meV in the second, and that gain is counted. One that runs out of steps may have up to 50 meV left. The size correction (after Kumagai and Oba) uses a static permittivity of 12.0 to 13.9 by axis, from our DFT code's perturbation theory with r²SCAN. That functional gives this crystal a direct gap of only 0.06 eV, so the permittivity is a rough one, from a coarse k-mesh that avoids the points of high symmetry.", "A shallow level's depth isn't the hybrid's own, since the model takes its mass and permittivity from the study in r²SCAN.", "The remaining notes are on the crystal's structure and ground state.", "r²SCAN+rVV10 puts Cu's and Ag's filled d levels too high, so such a compound's gap is typically 0.6 to 1.1 eV too narrow, and can close."], "caution": "Some of these results are doubtful; see the notes after them.", "structure": {"cell": {"a": 8.31, "b": 8.333, "c": 11.581}, "sites": [["Cu", "8b", 0.25, 0.25, 0], ["Cd", "4a", 0, 0, 0.2059], ["Sn", "4a", 0, 0, 0.7189], ["Te", "8c", 0, 0.247, 0.3694], ["S", "8d", 0.2372, 0, 0.5879]], "relaxed_in": "r²SCAN+rVV10", "starting_structure": "a calculated one from the Open Quantum Materials Database"}, "values": {"host_band_gap_eV": 0.56, "stable_charges": [0, -1], "transition_levels": [{"charges": "0/-1", "above_valence_band_eV": 0.03, "below_conduction_band_eV": 0.53, "kind": "shallow acceptor"}]}, "ground_state": {"method": "r²SCAN+rVV10", "program": "our DFT code", "energy_above_hull_meV_per_atom": 58, "magnetic_order": "none"}, "notes_on_the_results": {"notes": ["VASP then ran HSE06 on two of the defect's structures and on the perfect cell, with the atoms held. Those are the states that were stable in r²SCAN or might become so, and the hybrid hasn't tested any other charge. The valence-band top is the perfect cell's highest level, moved by r²SCAN's step from its k-point to the true top, and the gap of 0.6 eV is HSE06's by our DFT code. Spin–orbit coupling is left out, and may narrow that gap by up to a few tenths of an eV.", "As the Fermi level rises through the gap, the defect's charge goes from 0 to −1. (0/−1) is shallow: no deeper state of its hole was found, and a hydrogen-like model with a calculated band mass of 0.37 free-electron masses binds it by roughly 0.03 eV. No positive state was found to be stable in the gap.", "Counting from the valence-band top, the study from r²SCAN+rVV10's energies, in the same gap, has (0/−1) shallow, about 0.03 eV from the valence-band top by a hydrogen-like model.", "At a charge of −1, it has 2 S at 2.48 Å and 2 Te at 2.76 Å, where Cd had 2 S at 2.58 Å and 2 Te at 2.80 Å, and lies 0.3 Å off the site.", "In HSE06 some of the charge is in a band at a charge of 0, so that state is left out.", "These further numbers aren't settled. A state at a charge of 0 isn't counted, since some of the charge is in a band. If it is counted, then by HSE06's own states, at 0 and −1, (0/−1) lies 0.03 eV above the valence-band top. The energy of so spread a hole depends on the cell. At its one k-point, the perfect crystal's highest filled level lies 0.22 eV below the valence-band top, and the hole gains up to 0.11 eV by exchange with itself.", "With so narrow a gap in r²SCAN the bands are far from parabolic, so the band mass is rough, and so is a shallow level's depth. Only the nearest neighbours are listed, so longer bonds may be left out.", "In r²SCAN+rVV10 the crystal's bands meet or nearly do, so its step to the valence-band top is rough."]}, "run_times": {"this_property": ["Our DFT code, r²SCAN single point, 2 runs (8 atoms): 5 s (4×4×4 k-mesh) and 51 s (432 k-points) on 4 vCPUs.", "Our DFT code, r²SCAN single point with band energies, 4 runs (8 atoms): from 8 s (5×5×5 k-mesh, bands at 4 k-points) to 50 s (245 k-points, bands at 183 k-points) on 4 vCPUs, summing to 96 s.", "Our DFT code, HSE06 single point with band energies, 2 runs (8 atoms, 75 k-points): 56 s (bands at 4 k-points) and 86 s (bands at 2 k-points) on 16 vCPUs.", "Our DFT code, HSE06 single point (8 atoms, 75 k-points): 65 s on 16 vCPUs (Intel Xeon).", "Our DFT code, r²SCAN DFPT permittivity and Born charges with their ground state (8 atoms, 45 k-points): 9.7 min on 4 vCPUs (Intel Xeon Platinum 8488C).", "Our DFT code, r²SCAN DFPT Γ-point phonons with their ground state (8 atoms, 45 k-points): 7.8 min on 16 vCPUs (AMD EPYC).", "pydefect, finite-size charge corrections, 8 runs: 2 to 3 s each on 4 vCPUs, summing to 18 s.", "Its runs, timed or not, include those on the perfect crystal, and the semilocal search for the defect's structures."]}}